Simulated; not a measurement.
{"formula": "Ti3Pt7", "space_group": "C2/m", "property": "electric field gradients and quadrupole couplings", "method": {"name": "r²SCAN", "program": "dft", "known_error": "These runs use's own PAW data, which differ from the ground state's."}, "notes": ["The gradients are for atoms at rest. Vzz is the tensor's principal value of largest size. A coupling is the size of eQVzz/h, for the isotope's tabulated quadrupole moment Q (Stone, IAEA, INDC(NDS)-0833, 2021). A site's number counts its element's sites in the structure's order.", "Spin–orbit coupling is left out, which can move the gradients at and beside Pt. In our tests it moved some heavy elements' by next to nothing, and Bi's in Bi₂Se₃ by over half."], "caution": "Some of these results are doubtful; see the notes after them.", "structure": {"cell": {"a": 14.22, "b": 3.942, "c": 5.531, "beta": 102.05}, "sites": [["Ti", "2a", 0, 0, 0], ["Ti", "4i", 0.1952, 0, 0.6257], ["Pt", "2c", 0, 0, 0.5], ["Pt", "4i", 0.2014, 0, 0.1224], ["Pt", "4i", 0.395, 0, 0.6866], ["Pt", "4i", 0.4034, 0, 0.1951]], "relaxed_in": "r²SCAN", "starting_structure": "a calculated one from the Alexandria database"}, "values": {"sites": {"Ti1": {"Vzz_1e21_V_per_m2": -1.85, "asymmetry": 0.22, "isotope": "49Ti", "quadrupole_coupling_size_MHz": 11.0, "highest_NQR_line_MHz": 2.36}, "Ti2": {"Vzz_1e21_V_per_m2": 1.31, "asymmetry": 0.56, "isotope": "49Ti", "quadrupole_coupling_size_MHz": 7.81, "highest_NQR_line_MHz": 1.62}, "Pt1": {"Vzz_1e21_V_per_m2": -4.94, "asymmetry": 0.82, "Vzz_axis": "along b"}, "Pt2": {"Vzz_1e21_V_per_m2": 7.28, "asymmetry": 0.59, "Vzz_axis": "along c (towards a neighbouring Ti)"}, "Pt3": {"Vzz_1e21_V_per_m2": -6.53, "asymmetry": 0.86, "Vzz_axis": "at 46° to its shortest bond (to Pt)"}, "Pt4": {"Vzz_1e21_V_per_m2": -9.11, "asymmetry": 0.15, "Vzz_axis": "at 88° to its shortest bond (to Ti)"}}}, "ground_state": {"method": "r²SCAN", "program": "dft", "energy_above_hull_meV_per_atom": 16, "magnetic_order": "none"}, "notes_on_the_results": {"notes": ["By Löwdin's projections in the DFT code, Pt2's d orbitals hold 8.94 electrons, and dxy + dx²−y² − (dxz + dyz)/2 − dz² is +0.04, with z along the axis of Vzz; Pt3's d orbitals hold 8.95 electrons, and dxy + dx²−y² − (dxz + dyz)/2 − dz² is +0.01, with z along the axis of Vzz; Pt4's d orbitals hold 8.98 electrons, and dxy + dx²−y² − (dxz + dyz)/2 − dz² is −0.03, with z along the axis of Vzz. These counts move charge from anions to cations, so they compare only between sites with like neighbours, and to about 0.03 electron. A positive imbalance makes Vzz more positive, but uneven p orbitals, which aren't counted, often outweigh it.", "The gradient at Pt1, Pt2, Pt3 and Pt4 is what is left of large parts that cancel.", "At Ti1 and Ti2, a coarser mesh of k-points may change the gradient by up to a quarter, or by 0.04 × 10²¹ V/m² where it is small.", "We haven't compared a gradient at Pt1, Pt2, Pt3 and Pt4 with measurement, so the known error doesn't cover it.", "Where the asymmetry is near 1, Vzz's sign and axis say little."]}, "run_times": {"this_property": ["r²SCAN single point with electric field gradients (10 atoms, 2,880 k-points): 2.0 min on 16 vCPUs (Intel Xeon).", "r²SCAN single point with electric field gradients on a coarser k-mesh as a check (10 atoms, 1,440 k-points): 28 s on 16 vCPUs (Intel Xeon).", "r²SCAN single point (10 atoms, 648 k-points): 21 s on 16 vCPUs (AMD EPYC).", "Together these used 45 vCPU-minutes."]}}